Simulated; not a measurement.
{"step": "BH2N(C(CH3)(NCH3))(CH3)* → BHN(C(CH3)(NCH3))(CH3)* + H*", "face": "Cu(111)", "about": "Part of a network of reactions for the thermal atomic layer deposition of Cu on itself. The slab was cut from the crystal at rev-vdW-DF2's lattice (a = 3.608 Å), and is 6.2 Å thick, with its lowest 50% of atoms held. In rev-vdW-DF2's tests of this slab with Cl, CO and an adatom, a finer k-mesh than the energies' moved an energy of adsorption by up to 0.02 eV (1.4%), a wider cell (where the site was the same) by 0.03 eV (2.2%), and more held layers by 0.04 eV (3.0%), where the percentages are of those energies' mean size.", "method": "Plane-wave PAW DFT in our DFT code. rev-vdW-DF2 made the structures and vibrations, from starts that learned potentials proposed, and r²SCAN+rVV10, optB88-vdW and RPBE are single points on those structures. optB88-vdW is close kin to rev-vdW-DF2, so their agreement shows little, and RPBE has no dispersion, so it binds large fragments too weakly. A star marks what is adsorbed. Each fragment is alone in its cell on a clean face, where a film that grows is crowded and rough. Energies are electronic, with no zero-point energy unless they say so. The slab is Cu64, with its lowest 32 atoms held, in a cell of 0.90 nm² by 25 Å, with a dipole correction. Its k-mesh is 2×2 shifted for structures and 4×4 shifted for energies, which are extrapolated from a Gaussian smearing of 0.2 eV. Each energy had a search for lower electronic states. rev-vdW-DF2's also tested for a magnet, and the other methods have spin only where it found one. Wavenumbers are with the slab held still, so by the reduced mass the stretch of a bond to one of its atoms is too low, by up to about half where that atom is much the lighter. Reactants and products are each at their lowest found, and apart, from runs that aren't among those timed here. Free molecules and solids were relaxed in rev-vdW-DF2 too, in cells and meshes of their own, and each method has one cutoff for them and the slab. Atoms count as bonded within 1.22 times the sum of their covalent radii plus 0.1 Å, and hollows of different stacking aren't told apart.", "search": "The learned potential PET-MAD began 18 scans and 40 guesses with the bonds half made, and refined the lowest, which it also tried at 24 other places. Another learned potential climbed from 32 copies of the lowest tops. DFT tried 4 of the lowest paths, and a lower one may exist. Moves between sites and conformers are taken to be faster than the step. One calculator jumped between all these structures, which is the likely cause of any warning on its trajectory's energy.", "known_errors": ["Against 15 barriers of small molecules on Ru, Rh, Ir and NiAl, derived from measurements (three are those of functionals that match molecular beams, one of them RPBE), the mean absolute error was 0.41 eV (46% of the mean size) in rev-vdW-DF2, 0.50 (55%) in r²SCAN+rVV10, 0.35 (39%) in optB88-vdW and 0.16 (18%) in RPBE. On average rev-vdW-DF2 put the 7 from the gas 0.56 eV (77%) too low, the 5 splittings on the surface 0.29 eV (31%) too low and the 3 recombinations 0.28 eV (22%) too high. In rev-vdW-DF2, 29 differences between them of over 0.2 eV (0.87 on average) were 58% off, and 86% had the right sign. So rev-vdW-DF2 missed our pass mark (0.2 eV and 25%, with differences under 50% off and 85% right in sign). RPBE met it. Trends between faces are barely tested. No measured case had a halogen, a precursor or a large ligand, or was on Mo or a silicide.", "A random 162 steps were searched again on PET-MAD alone, about three times as hard and from another seed. In rev-vdW-DF2 its top was over 0.1 eV lower (about 14% of a typical barrier) in 24, and that much higher in 11. Only 10 of the lower ones were converged saddles that lead to the products, and those were at most 0.5 eV lower.", "As a test of the program alone, VASP made r²SCAN+rVV10 single points on the same structures for 1099 steps of smaller fragments without spin. Its barriers differed from our DFT code's by a mean 0.004 eV (0.6% of their mean size), and by at most 0.03."], "outcome": "The top is a saddle that was converged on DFT's forces, with a negative curvature along its mode. DFT relaxations from its two sides gave the structures before and after it. Those could stop at 0.05 eV/Å, so either may be a shelf and no true minimum.", "top_above_the_reactants_eV": {"rev-vdW-DF2": 0.72, "r²SCAN+rVV10": 0.71, "optB88-vdW": 0.78, "RPBE": 0.59, "range": "0.19 eV, 27% of their mean size (0.07 eV without RPBE)"}, "top_above_the_free_molecule_eV": {"rev-vdW-DF2": -0.46, "r²SCAN+rVV10": -1.02, "optB88-vdW": -0.42, "RPBE": 1.01, "range": "2.03 eV, 279% of their mean size (0.60 eV without RPBE)", "signs": "differ, but only by RPBE's"}, "reaction_energy_eV": {"rev-vdW-DF2": 0.43, "r²SCAN+rVV10": 0.39, "optB88-vdW": 0.48, "RPBE": 0.22, "range": "0.26 eV, 68% of their mean size (0.09 eV without RPBE)", "signs": "agree"}, "rates": {"about": "By transition-state theory, at kT/h over the highest in free energy of the top and the two sides, with no tunnelling, diffusion or count of equivalent paths. Where two fragments meet, a constant is per site, and is to be multiplied by both coverages. The adsorbate's atoms vibrate harmonically on a rigid slab, with imaginary modes and those under 50 cm⁻¹ raised to that, which understates the entropy of what is loosely bound.", "°C": [200, 300, 400], "forward": {"rev-vdW-DF2_zero_point_change_to_the_top_eV": -0.11, "rev-vdW-DF2_prefactor_over_the_top_at_300_°C_per_s": "1.4e+13", "log10_rate_constant_per_s": {"rev-vdW-DF2": [6.6, 7.8, 8.6], "r²SCAN+rVV10": [6.6, 7.8, 8.7], "optB88-vdW": [5.9, 7.3, 8.2], "RPBE": [8.0, 8.9, 9.6], "range": [2.1, 1.6, 1.4], "range_without_RPBE": [0.7, 0.5, 0.5]}}, "backward": {"rev-vdW-DF2_zero_point_change_to_the_top_eV": -0.04, "rev-vdW-DF2_prefactor_over_the_top_at_300_°C_per_s": "1.6e+13", "log10_rate_constant_per_s": {"rev-vdW-DF2": [10.5, 11.0, 11.4], "r²SCAN+rVV10": [10.2, 10.8, 11.2], "optB88-vdW": [10.4, 11.0, 11.4], "RPBE": [9.7, 10.4, 10.8], "range": [0.8, 0.6, 0.6], "range_without_RPBE": [0.3, 0.2, 0.2]}}, "from_the_gas": {"about": "Of an ideal gas that is trapped at every collision, and then either leaves or takes this step, on 15 sites a nm².", "collisions_per_site_and_s_at_10_Pa": [8200.0, 7400.0, 6800.0], "log10_chance_per_collision": {"rev-vdW-DF2": [-0.4, -1.1, -1.7], "r²SCAN+rVV10": [0.0, 0.0, 0.0], "optB88-vdW": [-0.7, -1.4, -1.9], "RPBE": [-15.8, -13.9, -12.6], "range": [15.8, 13.9, 12.6], "range_without_RPBE": [0.7, 1.4, 1.9]}}}, "in_rev-vdW-DF2": {"apart": {"BH2N(C(CH3)(NCH3))(CH3)*": "B to 3 Cu; H to 1 Cu; N to 1 Cu", "BHN(C(CH3)(NCH3))(CH3)*": "B to 3 Cu; H to 1 Cu; N to 1 Cu", "H*": "H to 3 Cu"}, "along_the_path": {"before": {"eV_against_the_top_on_the_structures_mesh": -0.71, "parting_B1–H3_Å": 1.26, "bonded": "B to 3 Cu; H to 1 Cu; N to 1 Cu"}, "top": {"eV_against_the_top_on_the_structures_mesh": 0.0, "parting_B1–H3_Å": 1.96, "bonded": "B to 3 Cu; H to 1 Cu (×2); N to 1 Cu"}, "after": {"eV_against_the_top_on_the_structures_mesh": -0.19, "parting_B1–H3_Å": 2.79, "bonded": "B to 3 Cu; H to 1 Cu; H to 3 Cu; N to 1 Cu"}}, "at_the_top": {"bonds_to_the_slab_Å": {"B1–Cu(s)": [2.04, 2.14, 2.17], "H2–Cu(s)": [1.75], "H3–Cu(s)": [1.59], "N14–Cu(s)": [2.06]}, "own_bonds_Å": {"B1–H2": 1.27, "B1–N4": 1.47, "N4–C5": 1.48, "N4–C9": 1.38, "C9–C10": 1.51, "C9–N14": 1.31, "N14–C15": 1.47}, "bader_charge_e": -0.32, "bader_charges_e": {"B1": 1.09, "N4": -1.38, "C5": 0.32, "C9": 1.01, "C10": 0.02, "N14": -1.1, "C15": 0.32}, "work_function_eV": {"clean": 5.02, "with_it": 3.29}, "d_band_centre_of_the_bonded_atoms_when_clean_eV": -2.44, "largest_move_of_a_slab_atom_Å": 0.23, "wavenumbers_cm-1": "699i 36 58 75 90 113 164 176 200 208 246 284 335 356 405 452 479 522 565 610 761 766 921 999 1016 1032 1072 1090 1099 1116 1193 1260 1337 1357 1373 1407 1412 1421 1429 1448 1455 1458 1468 1545 2010 2876 2926 2935 2956 2970 2994 3013 3057 3091", "structure_Å": "B1 0.00 0.00 1.51; H2 1.12 -0.55 1.73; H3 0.93 1.71 1.25; N4 -0.79 -0.15 2.74; C5 -0.40 -1.25 3.64; H6 -1.21 -1.98 3.75; H7 0.46 -1.76 3.19; H8 -0.10 -0.87 4.63; C9 -1.89 0.62 3.10; C10 -2.40 0.40 4.51; H11 -3.31 0.96 4.70; H12 -2.62 -0.66 4.67; H13 -1.64 0.69 5.26; N14 -2.45 1.47 2.28; C15 -3.42 2.41 2.84; H16 -4.43 1.96 2.93; H17 -3.51 3.27 2.16; H18 -3.11 2.81 3.82; Cu(s) -1.30 -0.85 -0.02; Cu(s) 1.25 -0.90 0.02; Cu(s) -0.04 1.41 0.03; Cu(s) -2.58 1.38 0.23"}}, "notes": ["In RPBE the reactant lies above the free molecule at this structure, so that method's rates here mean little.", "No barrier was sought between the gas and its adsorbed state."], "run_times": ["a search for a fragment's poses with the learned potential PET-MAD (82 atoms): 820 s on 16 vCPUs (AMD EPYC).", "a search for a step's saddles with the learned potential PET-MAD (82 atoms): 762 s on 16 vCPUs (AMD EPYC).", "rev-vdW-DF2 search for a saddle and its ends in our DFT code, with the learned potential PET-MAD choosing the steps, 2 runs (82 atoms): 1,052 to 1,355 s each on 16 vCPUs (AMD EPYC, Intel Xeon).", "rev-vdW-DF2 relaxation of a slab in our DFT code (64 atoms): 33 s on 16 vCPUs (AMD EPYC).", "rev-vdW-DF2 single point on a slab in our DFT code, with a search for lower electronic states, 3 runs (64 to 82 atoms): 22 to 366 s each on 16 vCPUs (AMD EPYC).", "r²SCAN+rVV10 single point on a slab in our DFT code, with a search for lower electronic states, 2 runs (64 to 82 atoms): 210 to 240 s each on 16 vCPUs (AMD EPYC).", "optB88-vdW single point on a slab in our DFT code, with a search for lower electronic states, 2 runs (64 to 82 atoms): 73 to 171 s each on 16 vCPUs (Intel Xeon).", "RPBE single point on a slab in our DFT code, with a search for lower electronic states, 2 runs (64 to 82 atoms): 50 to 106 s each on 16 vCPUs (AMD EPYC, Intel Xeon).", "searches for saddles and their ends with a learned potential, and not DFT (82 atoms): 24 s on one shared H100.", "rev-vdW-DF2 force constants of an adsorbate by finite differences in our DFT code, 3 runs (82 atoms): 523 to 1,346 s each on 16 vCPUs (AMD EPYC, Intel Xeon)."]}